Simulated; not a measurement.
{"formula": "CH3CoNa3O7P2", "space_group": "P2_1/m", "property": "surface energy and band edges", "of": {"face": "(0 0 1)", "termination": "2 Na, with O at 0.72 Å beneath it as cut"}, "method": {"name": "r²SCAN+rVV10 on a slab, with HSE06 for the band edges that are marked so", "program": "dft", "known_error": "Magnets with a gap are untested, and on ten faces of other crystals ionisation energies were on average 0.8 eV too low in r²SCAN and 0.4 eV off in HSE06, and up to 1.7 and 1.1 too low."}, "notes": ["The slab was started in the crystal's magnetic order, and no other was tried at the face.", "The moments are sizes, for each element's outermost atoms, however deep those lie. Each is within a sphere whose radius is about 0.4 of its atom's shortest bond, so a change in that bond at the face changes the value by that alone.", "The cut isn't flat, but goes round some atoms.", "The cut breaks 18.1 Na–O (2.26 to 2.33 Å) bonds per nm², for the two new faces together.", "The slab's atoms weren't shaken in DFT, so any distortion that orders the orbitals at the face may have been missed. In our tests with a U on six faces whose ions have a choice of orbitals, shaking lowered two surface energies, by 12 and 23%.", "The slab is bare and stoichiometric. A learned potential (PET-OMat) chose its cut and starting positions, from which r²SCAN+rVV10 relaxed it, with its middle held. A reconstruction may have been missed.", "The remaining notes are on the crystal's structure and ground state.", "Without a U, the gap in r²SCAN+rVV10 of a compound with moments on an open d shell can be several times too narrow.", "r²SCAN+rVV10 can choose the wrong magnetic order, or give one to a crystal that really has none."], "structure": {"cell": {"a": 7.588, "b": 7.291, "c": 7.862, "beta": 117.97}, "sites": [["Na", "2e", 0.382, 0.25, 0.2731], ["Na", "4f", 0.2005, 0.002, 0.4731], ["Co", "2a", 0, 0, 0], ["H", "2e", 0.121, 0.25, 0.8796], ["H", "4f", 0.4738, 0.13, 0.9545], ["C", "2e", 0.5645, 0.25, 0.9637], ["P", "2e", 0.6032, 0.25, 0.7536], ["P", "2e", 0.7851, 0.25, 0.1979], ["O", "2e", 0.1035, 0.25, -0.0066], ["O", "2e", 0.3977, 0.25, 0.5763], ["O", "2e", 0.7068, 0.25, 0.3456], ["O", "4f", 0.095, 0.5748, 0.7827], ["O", "4f", 0.2826, 0.5733, 0.2381]], "relaxed_in": "r²SCAN+rVV10", "starting_structure": "a measured one from the Crystallography Open Database", "slab": {"atoms": 102, "thickness_A": 20.8, "surface_cell": {"a": 7.29, "b": 7.59, "gamma": 90.0}}}, "values": {"surface_energy_J_per_m2": 0.69, "ionisation_energy_eV": 2.27, "electron_affinity_eV": 0.49, "ionisation_energy_hse06_eV": 3.86, "electron_affinity_hse06_eV": -0.84, "tensile_surface_stress_averaged_over_directions_N_per_m": 0.4, "outer_atoms_move_out_from_slab_middle_A": {"Na": -0.63}, "moment_within_spheres_of_topmost_atoms_μB": {"Co": 2.53}, "their_moment_within_spheres_in_the_crystal_μB": {"Co": 2.53}}, "ground_state": {"method": "r²SCAN+rVV10", "program": "dft", "energy_above_hull_meV_per_atom": 74, "magnetic_order": "antiferromagnetic"}, "run_times": {"this_property": ["The learned potential PET-OMat, first guess at the structure, which DFT may not use (34 atoms): 13 s on 4 vCPUs (AMD EPYC).", "The learned potential PET-OMat, screening and relaxations of candidate slabs, 4 runs: from 4.7 min (at most 96 atoms, 1 face) to 28 min (at most 200 atoms, 11 faces) on 16 vCPUs (AMD EPYC), summing to 49 min.", "r²SCAN+rVV10 single point, 17 runs (spin-polarised): from 19 s (34 atoms, 30 k-points) to 5.3 min (170 atoms, 6 k-points, cell with vacuum) on 16 vCPUs, summing to 30 min.", "r²SCAN+rVV10 relaxation in a fixed cell, 8 runs (spin-polarised, cell with vacuum): from 77 s (68 atoms, 9 k-points, 6 steps) to 9.4 min (102 atoms, 6 k-points, 6 steps) on 16 vCPUs (Intel Xeon), summing to 40 min.", "r²SCAN+rVV10 single point with band energies, 5 runs (spin-polarised): from 18 s (34 atoms, 3×3×3 k-mesh, bands at 1 k-point) to 6.8 min (102 atoms, 16 k-points, bands at 20 k-points, cell with vacuum) on 16 vCPUs, summing to 14 min.", "HSE06 single point with band energies (34 atoms, 3×3×3 k-mesh, bands at 6 k-points, spin-polarised): 3.2 min on 16 vCPUs (Intel Xeon).", "HSE06 single point, 4 runs (spin-polarised, cell with vacuum): from 3.7 min (68 atoms, 4 k-points) to 5.0 min (68 atoms, 9 k-points) on 16 vCPUs, summing to 17 min.", "Together these used 41 vCPU-hours.", "These runs were for 4 cuts of its faces together."]}}